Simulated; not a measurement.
{"formula": "CsRbSr2Bi2", "space_group": "P4mm", "property": "Bader charges", "method": {"name": "r²SCAN+rVV10, with Bader's analysis of the density", "program": "our DFT code", "known_error": "In our tests on over 100 crystals, our DFT code's and VASP's mean charges of an element differed by 0.01 e in the median, and by about 0.3 e at most, in perchlorates, where our DFT code's match a calculation with all the electrons."}, "notes": ["A Bader charge is not an oxidation state: in a salt it's usually smaller, and in an alloy it also counts how the atoms share the space.", "Our own script averages the atoms' charges, and gives any maximum of the density on a bond between two like atoms of a non-metal or metalloid to those atoms.", "The values leave out spin–orbit coupling.", "The remaining notes are on the crystal's structure and ground state.", "Without spin–orbit coupling, the gap in r²SCAN+rVV10 of a compound of Pb, Bi or Po can be far wider than the real one, as it is in PbTe and Bi₂Te₃.", "With spin–orbit coupling a gap in r²SCAN+rVV10 is usually too narrow, so it needn't be nearer the real one than the gap without."], "values": {"mean_charges_e": {"Cs": 0.67, "Rb": 0.74, "Sr": 1.32, "Bi": -2.03}, "mean_basin_volumes_Å3": {"Cs": 47.0, "Rb": 37.0, "Sr": 24.2, "Bi": 75.9}}, "structure": {"cell": {"a": 5.72, "c": 8.821}, "sites": [["Cs", "1a", 0, 0, 0], ["Rb", "1b", 0.5, 0.5, 0.2622], ["Sr", "2c", 0.5, 0, 0.6323], ["Bi", "1a", 0, 0, 0.4305], ["Bi", "1b", 0.5, 0.5, 0.836]], "relaxed_in": "r²SCAN+rVV10", "starting_structure": "a calculated one from the Open Quantum Materials Database"}, "ground_state": {"method": "r²SCAN+rVV10", "program": "our DFT code", "energy_above_hull_meV_per_atom": 15, "magnetic_order": "none"}, "run_times": {"this_property": ["Our DFT code, r²SCAN+rVV10 single point with Bader charges (6 atoms, 150 k-points): 24 s on 4 vCPUs (Intel Xeon)."]}}